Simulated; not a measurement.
{"formula": "Ca2YAg", "space_group": "P4mm", "property": "electric field gradients and quadrupole couplings", "method": {"name": "r²SCAN", "program": "dft", "known_error": "In our tests on 74 crystals, none a known magnet or with a U, 83 quadrupole couplings lay typically 10% from the measured ones, but small ones can be far off, and in four salts with nearly degenerate d orbitals Fe's Mössbauer splittings were mostly 1.6 to 3 times too large."}, "notes": ["The gradients are for atoms at rest. Vzz is the tensor's principal value of largest size. A coupling is the size of eQVzz/h, for the isotope's tabulated quadrupole moment Q (Stone, IAEA, INDC(NDS)-0833, 2021). A site's number counts its element's sites in the structure's order.", "The gradients are those of the magnetic state, whose order, uneven filling of the orbitals or slight distortion can give a site a gradient or an asymmetry that the structure's symmetry forbids. Where it makes a site's atoms differ, the largest is given. An NQR line leaves out the hyperfine field of that order, which would split it.", "The remaining notes are on the crystal's structure and ground state.", "r²SCAN can give a metal moments that are too large, or that the real one lacks, and can choose the wrong order."], "caution": "Some of these results are doubtful; see the notes after them.", "values": {"sites": {"Ca1": {"Vzz_1e21_V_per_m2": -0.53, "asymmetry": 0.0, "Vzz_axis": "along c (towards a neighbouring Y)", "isotope": "43Ca", "quadrupole_coupling_size_MHz": 0.526, "highest_NQR_line_MHz": 0.113}, "Ca2": {"Vzz_1e21_V_per_m2": -1.09, "asymmetry": 0.0, "Vzz_axis": "along c", "isotope": "43Ca", "quadrupole_coupling_size_MHz": 1.08, "highest_NQR_line_MHz": 0.231}, "Y": {"Vzz_1e21_V_per_m2": 1.32, "asymmetry": 0.0}, "Ag": {"Vzz_1e21_V_per_m2": 0.47, "asymmetry": 0.0}}}, "structure": {"cell": {"a": 3.698, "c": 9.501}, "sites": [["Ca", "1a", 0, 0, 0], ["Ca", "1b", 0.5, 0.5, 0.3304], ["Y", "1a", 0, 0, 0.6286], ["Ag", "1b", 0.5, 0.5, 0.796]], "relaxed_in": "r²SCAN", "starting_structure": "a calculated one from the Alexandria database"}, "ground_state": {"method": "r²SCAN", "program": "dft", "energy_above_hull_meV_per_atom": 56, "magnetic_order": "ferromagnetic", "kind_of_order_is_decided_in_this_method": false}, "notes_on_the_results": {"notes": ["At Y and Ag, a coarser mesh of k-points may change the gradient by up to a quarter, or by 0.04 × 10²¹ V/m² where it is small.", "The remaining notes are on the crystal's structure and ground state.", "The magnetic order is undecided, since a rougher run with opposed spins, which are slight within the atomic spheres, ended near or below parallel spins and wasn't followed up."]}, "run_times": {"this_property": ["r²SCAN single point with electric field gradients, 2 runs (4 atoms, spin-polarised): 57 s (2,904 k-points) and 2.2 min (7,744 k-points) on 16 vCPUs (AMD EPYC)."]}}